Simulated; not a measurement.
{"formula": "Ba2ZnAsN", "space_group": "P2_1/m", "property": "band gap under pressure", "method": {"name": "r²SCAN+rVV10, from cells of slightly less and more volume with the shape and atoms relaxed, at 0 K", "program": "dft", "known_error": "In our tests of r²SCAN on nine mostly stiff crystals without moments, the gap's dE/d ln V was on average 1.0 eV from the measured one and its dE/dP 7 meV per GPa, though a soft crystal's error per GPa can be many times that."}, "caution": "Some of these results are doubtful; see the notes after them.", "structure": {"cell": {"a": 7.117, "b": 4.17, "c": 9.127, "beta": 108.38}, "sites": [["Ba", "2e", 0.1846, 0.25, 0.379], ["Ba", "2e", 0.2083, 0.25, 0.9636], ["Zn", "2e", 0.5405, 0.25, 0.7502], ["As", "2e", 0.6603, 0.25, 0.3015], ["N", "2e", 0.8237, 0.25, 0.8279]], "relaxed_in": "r²SCAN+rVV10", "starting_structure": "a calculated one from the Alexandria database"}, "values": {"gap_slope_with_pressure_meV_per_GPa": -5.6, "gap_slope_with_log_volume_eV": 0.27, "least_direct_gap_slope_with_log_volume_eV": 1.21, "hydrostatic_bulk_modulus_GPa": 48.2}, "ground_state": {"method": "r²SCAN+rVV10", "program": "dft", "energy_above_hull_meV_per_atom": 0, "band_gap_eV": 0.87, "magnetic_order": "none"}, "notes_on_the_results": {"notes": ["With 2% less and more volume (steps of 0.02 in ln V), and the shape and atoms relaxed, the pressure changes by +1.00 and −0.93 GPa, which is a bulk modulus of 48.2 GPa. Each 1% of volume changes a by 0.35%, b by 0.25% and c by 0.44%, and the angles too.", "The r²SCAN+rVV10 gap changes by −5 meV when squeezed and by +6 meV when stretched, so dE/d ln V is 0.27 eV and dE/dP is −5.6 meV per GPa.", "The least direct gap changes by −25 meV when squeezed and by +23 meV when stretched, so its dE/d ln V is 1.21 eV and its dE/dP is −25.2 meV per GPa.", "A slope of under 1 eV in the volume is within the method's error, so even its sign is unsure.", "The remaining notes are on the crystal's structure and ground state.", "At its size, the gap in r²SCAN+rVV10 is typically 20 to 40% too narrow, by our tests, and can be under half the real one."]}, "run_times": {"this_property": ["r²SCAN+rVV10 relaxation in a fixed cell, 9 runs (10 atoms, 144 k-points): from 10 s (1 step) to 19 s (5 steps) on 16 vCPUs (AMD EPYC), summing to 2.3 min.", "r²SCAN+rVV10 single point with band energies, 3 runs (10 atoms, 96 k-points): from 8 s (bands at 50 k-points) to 10 s (bands at 49 k-points) on 16 vCPUs (AMD EPYC), summing to 26 s.", "Together these used 44 vCPU-minutes."]}}